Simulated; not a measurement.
{"formula": "CeSb2", "space_group": "Cmce", "property": "surface energy and work function", "of": {"face": "(0 0 1)", "termination": "Sb, with Ce at 0.84 Å beneath it as cut"}, "method": {"name": "r²SCAN+rVV10 on a slab", "program": "dft"}, "notes": ["The cut breaks 10.3 Ce–Sb (3.47 Å) and 5.2 Sb–Sb (2.84 Å) bonds per nm², for the two new faces together.", "The slab is bare and stoichiometric. A learned potential (PET-OMat) chose its cut and starting positions, from which r²SCAN+rVV10 relaxed it.", "The values leave out spin–orbit coupling.", "The remaining notes are on the crystal's structure and ground state.", "r²SCAN leaves the 4f electron of trivalent Ce at the Fermi level, which can make an insulator a metal. A partly filled 4f shell has several states in r²SCAN, and a calculation can end in one that is up to 0.1 eV per atom above the lowest.", "r²SCAN+rVV10 can give a metal moments that are too large, or that the real one lacks, and can choose the wrong order."], "caution": "Some of these results are doubtful; see the notes after them.", "values": {"surface_energy_J_per_m2": null, "work_function_eV": null}, "structure": {"cell": {"a": 6.28, "b": 6.157, "c": 18.177}, "sites": [["Ce", "8f", 0, 0.1376, 0.1103], ["Sb", "8e", 0.25, 0.3746, 0.25], ["Sb", "8f", 0, 0.133, 0.4362]], "relaxed_in": "r²SCAN+rVV10", "starting_structure": "a calculated one from the Materials Project", "slab": {"atoms": 24, "thickness_A": 18.2, "surface_cell": {"a": 4.4, "b": 8.79, "gamma": 91.1}}}, "ground_state": {"method": "r²SCAN+rVV10", "program": "dft", "energy_above_hull_meV_per_atom": 0, "magnetic_order": "ferromagnetic", "kind_of_order_is_decided_in_this_method": false}, "notes_on_the_results": {"notes": ["Those differ slightly, which adds to the error of any difference between the runs, and can by itself fail a check.", "The slab, or the cell that it's set against, may not have kept the crystal's state of spins and orbitals. So its figures are unreliable, and none is given as a value.", "The remaining notes are on the crystal's structure and ground state.", "Only estimates put some other structures of this formula higher, so one may still be lower. They rest partly on a stored DFT result in the DFT code's r²SCAN, shifted by a fit to the scale of the DFT code's r²SCAN+rVV10, and partly on structures that a learned potential relaxed, and DFT didn't.", "The magnetic order is undecided, since the lowest states are too close to rank with confidence.", "A distortion to a lower symmetry shifts atoms by up to 0.01 Å, which is averaged out in the structure that is given."], "on_the_method": {"known_error": "None applies, since it gives no value."}}, "run_times": {"this_property": ["The learned potential PET-OMat, first guess at the structure, which DFT may not use (24 atoms): 9 s on 4 vCPUs (AMD EPYC).", "The learned potential PET-OMat, screening and relaxations of candidate slabs, 3 runs (at most 96 atoms): from 74 s (1 face) to 4.6 min (14 faces) on 16 vCPUs, summing to 7.8 min.", "r²SCAN+rVV10 relaxation in a fixed cell, 2 runs (spin-polarised, cell with vacuum): 3.8 min (24 atoms, 45 k-points, 5 steps) and 32 min (48 atoms, 18 k-points, 8 steps) on 16 vCPUs (AMD EPYC).", "r²SCAN+rVV10 relaxation in a fixed cell, 2 runs (72 atoms, 10 k-points, spin-polarised, cell with vacuum): 23 min (8 steps) and 31 min (13 steps) on 32 vCPUs (AMD EPYC).", "r²SCAN+rVV10 single point, with its SCF unconverged, 2 runs (24 atoms, spin-polarised): 68 min (91 k-points, cell with vacuum) and 96 min (312 k-points) on 16 vCPUs.", "r²SCAN+rVV10 single point, 2 runs (24 atoms, spin-polarised): 96 min (91 k-points, cell with vacuum) and 1.8 h (312 k-points) on 32 vCPUs.", "r²SCAN+rVV10 single point, 2 runs (spin-polarised): 5.2 min (24 atoms, 364 k-points) and 18 min (48 atoms, 39 k-points, cell with vacuum) on 16 vCPUs (AMD EPYC).", "r²SCAN+rVV10 single point, 3 runs (spin-polarised): from 4.0 min (24 atoms, 336 k-points) to 18 min (72 atoms, 21 k-points, cell with vacuum) on 32 vCPUs, summing to 34 min.", "r²SCAN+rVV10 relaxation in a fixed cell, with its SCF unconverged, 2 runs (48 atoms, 18 k-points, spin-polarised, cell with vacuum): 2.2 to 3.2 h each on 16 vCPUs (AMD EPYC).", "r²SCAN+rVV10 relaxation in a fixed cell, out of memory (48 atoms, 18 k-points, spin-polarised, cell with vacuum): 3 s on 32 vCPUs (AMD EPYC).", "Together these used 305 vCPU-hours.", "These runs were for 5 cuts of its faces together."]}}